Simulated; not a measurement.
{"material": "Cu₂As on diamond(111)", "family": "contacts to diamond", "design": {"semiconductor": "diamond", "face": "(111)", "contact": "Cu2As", "termination": null}, "name": "Cu₂As on diamond(111)", "semiconductor": "diamond", "semiconductor_face": "(111)", "contact": "Cu2As", "contact_structure": "relaxed from COD 1527863", "contact_space_group": "P4/nmm", "spin": "none, so any magnetic order is left out", "terminating_element": null, "segregated_element": null, "method": "Periodic cells of alternating semiconductor and contact, each with two interfaces and its own orientation of the contact, which takes the strain. The learned potential PET-MAD chose each cell's endings and arrangement. Our DFT code then relaxed all but the semiconductor's middle in r²SCAN (PAW, 480 eV). A barrier joins r²SCAN's Fermi level to the bulk's HSE06 band edges through the electrostatic potential in that middle, with spin–orbit coupling in the valence edge. It and the interface energy are means of the cell's two interfaces. The interface energy is against the bulk semiconductor and the strained contact, whose strain energy is the learned potential's, at the chemical potentials given, which are in the middle of any range that is left free, and against the pure element for any added atoms. That with no reservoir has each cell at the potentials that favour it least, of those that the two crystals allow. A relaxation has settled once its forces are under 0.12 eV/Å and the next step promises under 0.03 eV, or once they are under 0.35 eV/Å and two steps have gained under 0.03 eV.", "check_against_measurements": {"summary": "This method failed its comparison with measurements on such contacts. Against published hole barriers of 38 contacts on bare or terminated diamond, it was 0.62 eV off (root mean square), and 0.31 eV too high on average. The difference between two contacts or terminations was 0.66 eV off, which ties with the 0.67 eV of predicting none. Compounds and interface energies are unchecked. That comparison came before terminated faces were made to keep their order, and a rerun of most of those cases was no better. The calculated gap is 5.30 eV, against a measured 5.47 (as quoted by Baumann and Nemanich, Journal of Applied Physics 83, 2072, 1998). So these values are this method's, and aren't known to be a real contact's.", "properties": {}}, "notes": ["arsenic's chemical potential is against its layers as r²SCAN relaxed them, which lie much further apart than in grey arsenic", "every interface is clean and at 0 K; the search lets the outer 3 to 4 Å of each crystal mix, which for a reactive metal can take up most or all of the contact, as that may be only 11 Å thick", "the search is short and can miss the lowest arrangement, and the barriers have no image lowering or band bending", "the k-mesh is shifted to leave out the zone's centre, so states at a band's very edge aren't sampled; a negative barrier means that the Fermi level lies in the band, and its size is rough", "VASP supplied the band edges' small steps from the k-mesh to the true extrema, and the spin–orbit shift"], "electron_barrier_eV": 4.2, "hole_barrier_eV": 1.1, "hse06_band_gap_eV": 5.3, "interface_energy_J_per_m2": 3.21, "interface_energy_with_no_reservoir_J_per_m2": 3.21, "values_are": "means over the cells", "cells_without_a_result": 0, "barrier_standard_error_eV": 0.12, "barrier_standard_error_is": "from these cells' scatter", "chemical_potentials_against_the_elements_eV": {"C": 0.0, "Cu": 0.01, "As": 0.01}, "cells": [{"contact_face": "(101)", "contact_strains_percent": [-0.1, -6.3], "area_angstrom2": 49.4, "formula": "C162As20Cu32", "electron_barrier_eV": 4.31, "hole_barrier_eV": 0.98, "interface_energy_J_per_m2": 3.21, "rough_electron_barriers_at_the_semiconductors_upper_and_lower_faces_from_the_field_in_its_middle_eV": [4.24, 4.38], "k_mesh": [4, 4, 1], "largest_force_eV_per_angstrom": 0.327, "relaxation_settled": true, "thickest_mixed_layer_angstrom": 0.0, "contact_atoms": 52, "contact_atoms_over_3.6_angstrom_from_the_semiconductors": 34, "structure_from_the_learned_potential": {"lattice_angstrom": [[7.553, 0.0, 0.0], [-3.777, 6.541, 0.0], [-3.807, 2.477, 33.925]], "species": ["Cu", "Cu", "Cu", "Cu", "Cu", "Cu", "As", "Cu", "As", "As", "As", "Cu", "Cu", "C", "C", "C", "C", "C", "C", "C", "C", "C", "C", "C", "C", "C", "C", "C", "C", "C", "C", "C", "C", "C", "C", "C", "C", "C", "C", "C", "C", "C", "C", "C", "C", "C", "C", "C", "C", "C", "C", "C", "C", "C", "C", "C", "C", "C", "C", "C", "C", "C", "C", "C", "C", "C", "C", "C", "C", "C", "C", "C", "C", "C", "C", "C", "C", "C", "C", "C", "C", "C", "C", "C", "C", "C", "C", "C", "C", "C", "C", "C", "C", "C", "C", "C", "C", "C", "C", "C", "C", "C", "C", "C", "C", "C", "C", "C", "C", "C", "C", "C", "C", "C", "C", "C", "C", "C", "C", "C", "C", "C", "C", "C", "C", "C", "C", "C", "C", "C", "C", "C", "C", "C", "C", "C", "C", "C", "C", "C", "C", "C", "C", "C", "C", "C", "C", "C", "C", "C", "C", "C", "C", "C", "C", "C", "C", "C", "C", "C", "C", "C", "C", "C", "C", "C", "C", "C", "C", "C", "C", "C", "C", "C", "C", "As", "Cu", "As", "As", "As", "Cu", "Cu", "Cu", "Cu", "Cu", "Cu", "As", "As", "As", "As", "Cu", "Cu", "Cu", "Cu", "Cu", "Cu", "Cu", "Cu", "As", "As", "As", "As", "Cu", "Cu", "Cu", "Cu", "Cu", "Cu", "Cu", "Cu", "As", "As", "As", "As"], "cartesian_positions_angstrom": [[1.071, 2.194, -12.783], [2.98, 5.324, -12.972], [0.945, 6.52, -12.544], [-1.127, 3.307, -12.516], [2.482, 2.88, -10.541], [6.258, 0.717, -10.566], [-1.253, 5.108, -10.54], [3.834, 5.084, -10.52], [1.149, 0.827, -10.492], [1.433, 5.041, -10.493], [4.88, 2.746, -10.509], [0.0, 2.938, -10.473], [3.7, 0.674, -10.47], [3.781, 5.085, -8.468], [6.295, 0.728, -8.452], [-1.261, 5.093, -8.462], [-0.001, 2.91, -8.461], [3.775, 0.724, -8.461], [1.247, 0.742, -8.442], [5.031, 2.901, -8.455], [1.274, 5.093, -8.447], [2.519, 2.904, -8.46], [3.771, 3.636, -7.994], [2.521, 1.453, -7.994], [-2.527, 5.818, -7.991], [-1.256, 3.635, -7.997], [1.264, 3.629, -7.994], [0.01, 5.82, -7.989], [5.033, 1.444, -7.983], [-0.008, 1.465, -7.974], [2.526, 5.817, -7.983], [-1.259, 3.641, -6.42], [-2.518, 5.82, -6.414], [3.774, 3.642, -6.411], [5.03, 1.459, -6.409], [2.515, 1.457, -6.415], [0.005, 5.822, -6.415], [-0.01, 1.462, -6.405], [2.523, 5.82, -6.409], [1.253, 3.638, -6.415], [-2.515, 4.365, -5.908], [5.042, 0.004, -5.907], [-0.001, 4.372, -5.911], [6.286, 2.188, -5.911], [-3.775, 6.551, -5.906], [2.512, 4.364, -5.909], [3.771, 2.188, -5.909], [2.517, 0.001, -5.913], [1.258, 2.183, -5.91], [-0.005, 4.368, -4.372], [-2.514, 4.362, -4.359], [5.04, 0.004, -4.363], [-1.263, 2.186, -4.369], [0.006, 0.0, -4.368], [3.774, 2.186, -4.367], [2.519, 0.008, -4.374], [2.517, 4.362, -4.366], [1.251, 2.186, -4.362], [5.032, 2.908, -3.853], [3.777, 5.088, -3.854], [6.304, 0.731, -3.858], [-0.007, 2.916, -3.853], [-1.258, 5.098, -3.857], [1.261, 0.73, -3.856], [2.514, 2.909, -3.856], [1.257, 5.089, -3.856], [3.778, 0.73, -3.859], [5.036, 2.907, -2.313], [3.777, 5.088, -2.313], [6.294, 0.727, -2.313], [0.0, 2.907, -2.313], [-1.259, 5.088, -2.313], [1.259, 0.727, -2.313], [2.518, 2.907, -2.313], [1.259, 5.088, -2.313], [3.777, 0.727, -2.313], [-1.259, 3.634, -1.799], [-2.518, 5.814, -1.799], [0.0, 1.454, -1.799], [1.259, 3.634, -1.799], [0.0, 5.814, -1.799], [2.518, 1.454, -1.799], [3.777, 3.634, -1.799], [2.518, 5.814, -1.799], [5.036, 1.454, -1.799], [-1.259, 3.634, -0.257], [-2.518, 5.814, -0.257], [0.0, 1.454, -0.257], [1.259, 3.634, -0.257], [0.0, 5.814, -0.257], [2.518, 1.454, -0.257], [3.777, 3.634, -0.257], [2.518, 5.814, -0.257], [5.036, 1.454, -0.257], [0.0, 4.361, 0.257], [-1.259, 6.541, 0.257], [1.259, 2.18, 0.257], [2.518, 4.361, 0.257], [1.259, 6.541, 0.257], [3.777, 2.18, 0.257], [5.036, 4.361, 0.257], [0.0, 0.0, 0.257], [-1.259, 2.18, 0.257], [0.0, 4.361, 1.799], [-1.259, 6.541, 1.799], [1.259, 2.18, 1.799], [2.518, 4.361, 1.799], [1.259, 6.541, 1.799], [3.777, 2.18, 1.799], [5.036, 4.361, 1.799], [0.0, 0.0, 1.799], [-1.259, 2.18, 1.799], [1.259, 5.088, 2.313], [3.777, 0.727, 2.313], [2.518, 2.907, 2.313], [3.777, 5.088, 2.313], [6.294, 0.727, 2.313], [5.036, 2.907, 2.313], [-1.259, 5.088, 2.313], [1.259, 0.727, 2.313], [0.0, 2.907, 2.313], [1.261, 5.088, 3.858], [3.772, 0.73, 3.858], [2.516, 2.906, 3.855], [3.774, 5.09, 3.857], [6.293, 0.731, 3.858], [5.034, 2.91, 3.854], [-1.263, 5.092, 3.852], [1.262, 0.73, 3.855], [0.0, 2.906, 3.85], [-1.257, 3.637, 4.36], [0.005, 1.452, 4.367], [-2.519, 5.822, 4.371], [3.772, 3.633, 4.37], [5.028, 1.456, 4.372], [2.516, 5.819, 4.377], [1.26, 3.631, 4.367], [-0.002, 5.819, 4.361], [2.517, 1.457, 4.384], [-1.26, 3.624, 5.892], [0.004, 1.445, 5.905], [-2.518, 5.816, 5.914], [3.776, 3.634, 5.912], [5.023, 1.451, 5.918], [1.261, 3.63, 5.909], [0.005, 5.812, 5.906], [2.511, 5.808, 5.924], [2.516, 1.452, 5.946], [0.002, 4.359, 6.392], [6.295, 2.161, 6.39], [5.033, 4.362, 6.392], [1.248, 2.182, 6.439], [2.518, 4.353, 6.428], [-0.003, -0.006, 6.425], [5.032, 0.0, 6.436], [-1.253, 6.529, 6.439], [3.774, 2.188, 6.451], [5.03, 4.36, 7.93], [-0.002, 4.358, 7.936], [-1.255, 2.171, 7.926], [-3.768, 6.525, 8.001], [2.519, 4.364, 8.012], [1.256, 6.525, 8.019], [1.245, 2.178, 8.037], [-1.265, 6.522, 8.054], [3.782, 2.181, 8.066], [-1.264, 5.023, 8.425], [-0.049, 2.929, 8.418], [5.086, 2.931, 8.426], [6.304, 0.72, 8.457], [3.789, 5.072, 8.494], [1.244, 5.068, 8.493], [2.509, 2.923, 8.493], [1.248, 0.718, 8.493], [3.782, 0.715, 8.524], [-1.297, 3.609, 10.105], [1.243, 0.764, 10.493], [2.27, 2.971, 10.505], [6.412, 0.695, 10.504], [3.774, 0.653, 10.563], [1.208, 5.092, 10.577], [3.847, 5.009, 10.606], [4.271, 2.674, 11.886], [-1.336, 5.599, 11.795], [2.257, 3.968, 12.752], [0.338, 0.658, 12.772], [5.833, 1.815, 13.571], [0.274, 5.036, 13.479], [2.396, 1.63, 13.671], [4.442, 4.847, 13.306], [0.394, 2.771, 14.357], [2.423, 6.005, 14.274], [4.056, 0.553, 14.984], [-1.694, 3.936, 15.068], [2.657, 3.601, 15.238], [0.795, 0.414, 15.272], [0.57, 4.765, 16.061], [6.194, 1.543, 16.038], [4.184, 2.714, 16.818], [-1.457, 5.938, 16.747], [0.77, 2.472, 16.939], [2.732, 5.716, 16.76], [-1.256, 3.665, 17.665], [4.454, 0.346, 17.557], [2.425, 1.658, 18.436], [4.205, 4.909, 18.455], [0.986, 4.502, 18.674], [6.654, 1.295, 18.577], [-1.096, 5.766, 19.286], [4.647, 2.55, 19.364], [2.684, 3.642, 20.184], [0.707, 0.354, 20.087], [-0.846, 3.501, 20.221], [4.807, 0.193, 20.008]]}, "structure_relaxed_in_r2scan": {"lattice_angstrom": [[7.553, 0.0, 0.0], [-3.777, 6.541, 0.0], [-3.823, 2.194, 33.921]], "species": ["Cu", "Cu", "Cu", "Cu", "Cu", "Cu", "As", "Cu", "As", "As", "As", "Cu", "Cu", "C", "C", "C", "C", "C", "C", "C", "C", "C", "C", "C", "C", "C", "C", "C", "C", "C", "C", "C", "C", "C", "C", "C", "C", "C", "C", "C", "C", "C", "C", "C", "C", "C", "C", "C", "C", "C", "C", "C", "C", "C", "C", "C", "C", "C", "C", "C", "C", "C", "C", "C", "C", "C", "C", "C", "C", "C", "C", "C", "C", "C", "C", "C", "C", "C", "C", "C", "C", "C", "C", "C", "C", "C", "C", "C", "C", "C", "C", "C", "C", "C", "C", "C", "C", "C", "C", "C", "C", "C", "C", "C", "C", "C", "C", "C", "C", "C", "C", "C", "C", "C", "C", "C", "C", "C", "C", "C", "C", "C", "C", "C", "C", "C", "C", "C", "C", "C", "C", "C", "C", "C", "C", "C", "C", "C", "C", "C", "C", "C", "C", "C", "C", "C", "C", "C", "C", "C", "C", "C", "C", "C", "C", "C", "C", "C", "C", "C", "C", "C", "C", "C", "C", "C", "C", "C", "C", "C", "C", "C", "C", "C", "C", "As", "Cu", "As", "As", "As", "Cu", "Cu", "Cu", "Cu", "Cu", "Cu", "As", "As", "As", "As", "Cu", "Cu", "Cu", "Cu", "Cu", "Cu", "Cu", "Cu", "As", "As", "As", "As", "Cu", "Cu", "Cu", "Cu", "Cu", "Cu", "Cu", "Cu", "As", "As", "As", "As"], "cartesian_positions_angstrom": [[1.095, 2.444, -12.802], [2.984, 5.589, -12.944], [0.919, 6.728, -12.695], [-1.07, 3.571, -12.58], [2.482, 2.885, -10.581], [6.271, 0.715, -10.607], [-1.254, 5.093, -10.531], [3.839, 5.08, -10.568], [1.149, 0.834, -10.466], [1.42, 5.06, -10.447], [4.878, 2.713, -10.475], [-0.007, 2.955, -10.506], [3.717, 0.631, -10.514], [3.78, 5.072, -8.465], [6.293, 0.72, -8.447], [-1.258, 5.077, -8.458], [-0.002, 2.904, -8.472], [3.77, 0.712, -8.455], [1.25, 0.727, -8.454], [5.024, 2.884, -8.458], [1.27, 5.08, -8.443], [2.516, 2.898, -8.458], [3.77, 3.625, -7.995], [2.518, 1.45, -7.999], [-2.524, 5.805, -7.994], [-1.263, 3.62, -7.993], [1.26, 3.62, -7.987], [0.002, 5.808, -7.983], [5.029, 1.434, -7.985], [-0.01, 1.455, -7.991], [2.528, 5.809, -7.99], [-1.266, 3.628, -6.422], [-2.517, 5.804, -6.423], [3.773, 3.626, -6.42], [5.034, 1.438, -6.418], [2.518, 1.448, -6.418], [-0.006, 5.805, -6.417], [-0.008, 1.452, -6.42], [2.522, 5.812, -6.418], [1.258, 3.622, -6.418], [-2.521, 4.352, -5.912], [5.035, -0.012, -5.91], [-0.001, 4.349, -5.913], [6.287, 2.175, -5.911], [-3.775, 6.535, -5.914], [2.515, 4.355, -5.914], [3.777, 2.172, -5.913], [2.514, -0.007, -5.912], [1.257, 2.173, -5.913], [-0.002, 4.353, -4.364], [-2.516, 4.359, -4.367], [5.036, -0.005, -4.366], [-1.261, 2.18, -4.365], [-0.001, -0.005, -4.366], [3.776, 2.173, -4.366], [2.514, -0.002, -4.366], [2.516, 4.36, -4.366], [1.26, 2.176, -4.368], [5.032, 2.906, -3.853], [3.777, 5.082, -3.853], [6.293, 0.725, -3.855], [0.002, 2.9, -3.852], [-1.259, 5.086, -3.851], [1.256, 0.723, -3.854], [2.518, 2.906, -3.854], [1.256, 5.085, -3.853], [3.776, 0.719, -3.853], [5.036, 2.907, -2.313], [3.777, 5.088, -2.313], [6.294, 0.727, -2.313], [0.0, 2.907, -2.313], [-1.259, 5.088, -2.313], [1.259, 0.727, -2.313], [2.518, 2.907, -2.313], [1.259, 5.088, -2.313], [3.777, 0.727, -2.313], [-1.259, 3.634, -1.799], [-2.518, 5.814, -1.799], [0.0, 1.454, -1.799], [1.259, 3.634, -1.799], [0.0, 5.814, -1.799], [2.518, 1.454, -1.799], [3.777, 3.634, -1.799], [2.518, 5.814, -1.799], [5.036, 1.454, -1.799], [-1.259, 3.634, -0.257], [-2.518, 5.814, -0.257], [0.0, 1.454, -0.257], [1.259, 3.634, -0.257], [0.0, 5.814, -0.257], [2.518, 1.454, -0.257], [3.777, 3.634, -0.257], [2.518, 5.814, -0.257], [5.036, 1.454, -0.257], [0.0, 4.361, 0.257], [-1.259, 6.541, 0.257], [1.259, 2.18, 0.257], [2.518, 4.361, 0.257], [1.259, 6.541, 0.257], [3.777, 2.18, 0.257], [5.036, 4.361, 0.257], [0.0, 0.0, 0.257], [-1.259, 2.18, 0.257], [0.0, 4.361, 1.799], [-1.259, 6.541, 1.799], [1.259, 2.18, 1.799], [2.518, 4.361, 1.799], [1.259, 6.541, 1.799], [3.777, 2.18, 1.799], [5.036, 4.361, 1.799], [0.0, 0.0, 1.799], [-1.259, 2.18, 1.799], [1.259, 5.088, 2.313], [3.777, 0.727, 2.313], [2.518, 2.907, 2.313], [3.777, 5.088, 2.313], [6.294, 0.727, 2.313], [5.036, 2.907, 2.313], [-1.259, 5.088, 2.313], [1.259, 0.727, 2.313], [0.0, 2.907, 2.313], [1.263, 5.083, 3.857], [3.78, 0.723, 3.855], [2.519, 2.901, 3.855], [3.778, 5.083, 3.857], [6.298, 0.723, 3.857], [5.036, 2.902, 3.853], [-1.258, 5.088, 3.852], [1.262, 0.72, 3.855], [0.004, 2.903, 3.854], [-1.257, 3.63, 4.357], [0.007, 1.449, 4.367], [-2.516, 5.812, 4.371], [3.775, 3.626, 4.368], [5.034, 1.449, 4.37], [2.52, 5.811, 4.371], [1.264, 3.627, 4.367], [0.002, 5.814, 4.368], [2.52, 1.446, 4.374], [-1.257, 3.629, 5.891], [0.012, 1.447, 5.912], [-2.518, 5.816, 5.915], [3.779, 3.625, 5.913], [5.036, 1.45, 5.916], [1.266, 3.631, 5.91], [0.012, 5.81, 5.916], [2.521, 5.807, 5.922], [2.52, 1.44, 5.937], [0.007, 4.355, 6.394], [6.3, 2.169, 6.395], [5.03, 4.361, 6.392], [1.263, 2.18, 6.436], [2.524, 4.354, 6.43], [0.001, -0.005, 6.427], [5.041, 0.0, 6.436], [-1.25, 6.524, 6.446], [3.779, 2.173, 6.446], [5.03, 4.363, 7.921], [0.011, 4.354, 7.933], [-1.256, 2.178, 7.936], [-3.767, 6.532, 8.0], [2.516, 4.374, 8.008], [1.263, 6.538, 8.017], [1.251, 2.184, 8.033], [-1.267, 6.529, 8.056], [3.79, 2.189, 8.051], [-1.258, 5.027, 8.421], [-0.035, 2.924, 8.412], [5.082, 2.938, 8.431], [6.309, 0.729, 8.465], [3.792, 5.077, 8.471], [1.241, 5.082, 8.481], [2.517, 2.931, 8.479], [1.25, 0.727, 8.501], [3.784, 0.722, 8.514], [-1.33, 3.711, 10.079], [1.254, 0.778, 10.526], [2.277, 2.994, 10.479], [6.41, 0.688, 10.52], [3.765, 0.671, 10.566], [1.216, 5.108, 10.583], [3.861, 5.03, 10.593], [4.245, 2.721, 11.867], [-1.398, 5.536, 11.779], [2.201, 4.015, 12.742], [0.242, 0.735, 12.773], [5.754, 1.874, 13.604], [0.2, 5.066, 13.475], [2.328, 1.664, 13.624], [4.37, 4.92, 13.362], [0.328, 2.812, 14.336], [2.33, 6.062, 14.272], [3.943, 0.593, 15.021], [-1.788, 3.939, 15.114], [2.609, 3.644, 15.204], [0.742, 0.439, 15.244], [0.517, 4.794, 16.039], [6.138, 1.549, 16.057], [4.127, 2.758, 16.82], [-1.505, 5.96, 16.724], [0.768, 2.476, 16.897], [2.688, 5.722, 16.797], [-1.256, 3.663, 17.647], [4.426, 0.371, 17.589], [2.386, 1.702, 18.458], [4.173, 4.886, 18.482], [1.009, 4.479, 18.66], [6.675, 1.286, 18.558], [-1.056, 5.758, 19.23], [4.659, 2.52, 19.353], [2.69, 3.612, 20.215], [0.742, 0.31, 20.02], [-0.868, 3.514, 20.202], [4.785, 0.201, 20.063]]}}, {"contact_face": "(101)", "contact_strains_percent": [-0.1, -6.3], "area_angstrom2": 49.4, "formula": "C162As20Cu32", "electron_barrier_eV": 4.08, "hole_barrier_eV": 1.22, "interface_energy_J_per_m2": 3.2, "rough_electron_barriers_at_the_semiconductors_upper_and_lower_faces_from_the_field_in_its_middle_eV": [3.91, 4.25], "k_mesh": [4, 4, 1], "largest_force_eV_per_angstrom": 0.213, "relaxation_settled": true, "thickest_mixed_layer_angstrom": 0.0, "contact_atoms": 52, "contact_atoms_over_3.6_angstrom_from_the_semiconductors": 35, "structure_from_the_learned_potential": {"lattice_angstrom": [[7.553, 0.0, 0.0], [-3.777, 6.541, 0.0], [-2.167, 0.427, 33.782]], "species": ["Cu", "Cu", "Cu", "Cu", "Cu", "As", "Cu", "As", "Cu", "Cu", "As", "As", "C", "C", "C", "C", "C", "C", "C", "C", "C", "C", "C", "C", "C", "C", "C", "C", "C", "C", "C", "C", "C", "C", "C", "C", "C", "C", "C", "C", "C", "C", "C", "C", "C", "C", "C", "C", "C", "C", "C", "C", "C", "C", "C", "C", "C", "C", "C", "C", "C", "C", "C", "C", "C", "C", "C", "C", "C", "C", "C", "C", "C", "C", "C", "C", "C", "C", "C", "C", "C", "C", "C", "C", "C", "C", "C", "C", "C", "C", "C", "C", "C", "C", "C", "C", "C", "C", "C", "C", "C", "C", "C", "C", "C", "C", "C", "C", "C", "C", "C", "C", "C", "C", "C", "C", "C", "C", "C", "C", "C", "C", "C", "C", "C", "C", "C", "C", "C", "C", "C", "C", "C", "C", "C", "C", "C", "C", "C", "C", "C", "C", "C", "C", "C", "C", "C", "C", "C", "C", "C", "C", "C", "C", "C", "C", "C", "C", "C", "C", "C", "C", "C", "C", "C", "C", "C", "C", "C", "C", "C", "C", "C", "C", "As", "As", "As", "As", "Cu", "Cu", "Cu", "Cu", "Cu", "Cu", "Cu", "Cu", "As", "As", "As", "As", "Cu", "Cu", "Cu", "Cu", "Cu", "Cu", "Cu", "Cu", "As", "As", "As", "As", "Cu", "Cu", "Cu", "Cu", "Cu", "Cu", "Cu", "Cu", "As", "As", "As", "As"], "cartesian_positions_angstrom": [[-2.15, 6.107, -12.8], [1.715, 6.103, -12.79], [5.369, 1.99, -12.329], [1.396, 2.067, -12.231], [6.242, 0.604, -10.514], [2.723, 3.048, -10.534], [3.803, 5.055, -10.535], [1.165, 5.124, -10.535], [-1.25, 5.184, -10.516], [3.758, 0.819, -10.636], [1.114, 0.531, -10.475], [-1.411, 2.916, -10.185], [2.503, 2.902, -8.512], [3.776, 5.081, -8.471], [1.245, 5.094, -8.475], [3.775, 0.732, -8.51], [6.283, 0.711, -8.46], [-0.075, 2.9, -8.439], [1.246, 0.726, -8.449], [5.075, 2.9, -8.426], [-1.276, 5.085, -8.42], [1.233, 3.628, -8.036], [3.78, 3.632, -8.021], [2.515, 5.807, -8.002], [-0.03, 1.447, -7.982], [-0.016, 5.821, -8.003], [2.516, 1.452, -8.024], [5.036, 1.439, -7.989], [-2.532, 5.807, -7.973], [-1.274, 3.646, -7.881], [1.244, 3.632, -6.436], [2.514, 5.809, -6.422], [3.777, 3.629, -6.43], [2.512, 1.457, -6.437], [-0.008, 1.45, -6.409], [-0.007, 5.815, -6.417], [5.027, 1.45, -6.414], [-2.532, 5.809, -6.403], [-1.266, 3.641, -6.37], [2.51, 4.355, -5.926], [3.771, 2.179, -5.913], [1.251, 2.181, -5.922], [3.768, 6.538, -5.903], [5.028, -0.003, -5.912], [-1.27, 6.543, -5.92], [-2.53, 4.36, -5.89], [-1.267, 2.174, -5.894], [-0.002, 4.363, -5.898], [2.513, 4.359, -4.371], [1.26, 2.179, -4.371], [3.773, 2.184, -4.366], [7.546, -0.005, -4.36], [5.027, 4.364, -4.358], [5.035, 0.002, -4.361], [-1.266, 2.175, -4.356], [2.513, 0.004, -4.369], [0.006, 4.359, -4.362], [5.031, 2.908, -3.849], [3.772, 5.085, -3.847], [6.292, 0.725, -3.846], [-0.001, 2.903, -3.852], [-1.26, 5.088, -3.851], [1.251, 0.724, -3.852], [2.514, 2.91, -3.854], [1.257, 5.088, -3.85], [3.774, 0.732, -3.854], [5.036, 2.907, -2.313], [3.777, 5.088, -2.313], [6.294, 0.727, -2.313], [0.0, 2.907, -2.313], [-1.259, 5.088, -2.313], [1.259, 0.727, -2.313], [2.518, 2.907, -2.313], [1.259, 5.088, -2.313], [3.777, 0.727, -2.313], [-1.259, 3.634, -1.799], [-2.518, 5.814, -1.799], [0.0, 1.454, -1.799], [1.259, 3.634, -1.799], [0.0, 5.814, -1.799], [2.518, 1.454, -1.799], [3.777, 3.634, -1.799], [2.518, 5.814, -1.799], [5.036, 1.454, -1.799], [-1.259, 3.634, -0.257], [-2.518, 5.814, -0.257], [0.0, 1.454, -0.257], [1.259, 3.634, -0.257], [0.0, 5.814, -0.257], [2.518, 1.454, -0.257], [3.777, 3.634, -0.257], [2.518, 5.814, -0.257], [5.036, 1.454, -0.257], [0.0, 4.361, 0.257], [-1.259, 6.541, 0.257], [1.259, 2.18, 0.257], [2.518, 4.361, 0.257], [1.259, 6.541, 0.257], [3.777, 2.18, 0.257], [5.036, 4.361, 0.257], [0.0, 0.0, 0.257], [-1.259, 2.18, 0.257], [0.0, 4.361, 1.799], [-1.259, 6.541, 1.799], [1.259, 2.18, 1.799], [2.518, 4.361, 1.799], [1.259, 6.541, 1.799], [3.777, 2.18, 1.799], [5.036, 4.361, 1.799], [0.0, 0.0, 1.799], [-1.259, 2.18, 1.799], [1.259, 5.088, 2.313], [3.777, 0.727, 2.313], [2.518, 2.907, 2.313], [3.777, 5.088, 2.313], [6.294, 0.727, 2.313], [5.036, 2.907, 2.313], [-1.259, 5.088, 2.313], [1.259, 0.727, 2.313], [0.0, 2.907, 2.313], [1.257, 5.095, 3.848], [3.778, 0.722, 3.846], [2.517, 2.909, 3.848], [3.771, 5.087, 3.856], [6.285, 0.719, 3.843], [5.03, 2.907, 3.858], [-1.262, 5.086, 3.852], [1.256, 0.724, 3.852], [-0.006, 2.908, 3.847], [1.257, 3.647, 4.352], [-0.019, 1.445, 4.353], [2.528, 1.449, 4.352], [2.516, 5.814, 4.365], [-1.266, 3.634, 4.37], [-0.005, 5.812, 4.364], [3.775, 3.638, 4.367], [5.036, 1.451, 4.363], [-2.521, 5.806, 4.365], [1.26, 3.638, 5.881], [2.522, 1.459, 5.881], [-0.017, 1.449, 5.881], [3.762, 3.63, 5.918], [2.514, 5.823, 5.919], [5.036, 1.438, 5.924], [-2.516, 5.81, 5.92], [-0.011, 5.813, 5.923], [-1.262, 3.636, 5.919], [1.248, 2.177, 6.319], [-1.264, 6.555, 6.424], [6.293, 2.179, 6.424], [0.005, 4.354, 6.424], [3.776, 2.172, 6.422], [2.506, 4.369, 6.421], [3.778, 6.546, 6.418], [1.251, 6.528, 6.449], [5.027, 4.354, 6.441], [1.253, 2.176, 7.782], [2.491, 4.358, 8.008], [7.54, 0.016, 8.007], [0.018, 4.356, 8.01], [-1.245, 2.164, 8.014], [2.521, 0.022, 8.011], [3.761, 2.163, 8.011], [5.03, 4.358, 8.024], [1.251, 6.541, 8.076], [2.464, 2.876, 8.382], [0.049, 2.878, 8.394], [1.252, 0.78, 8.396], [5.034, 2.897, 8.47], [3.768, 5.088, 8.485], [-1.258, 5.092, 8.478], [1.253, 5.079, 8.523], [3.762, 0.732, 8.537], [6.299, 0.73, 8.531], [1.259, 2.153, 10.029], [5.034, 2.72, 10.477], [3.542, 5.217, 10.473], [-1.026, 5.211, 10.472], [1.259, 4.935, 10.615], [3.675, 0.804, 10.68], [6.385, 0.8, 10.675], [3.108, 3.293, 11.766], [-0.576, 3.281, 11.755], [-2.515, 6.22, 11.976], [5.037, 1.907, 12.815], [1.268, 1.978, 12.791], [5.038, 4.32, 13.656], [1.266, 4.374, 13.19], [6.93, 0.567, 13.395], [3.15, 0.567, 13.413], [-0.578, 2.904, 14.303], [3.109, 2.904, 14.322], [3.094, 5.346, 15.057], [-0.614, 5.335, 15.059], [1.274, 1.343, 15.208], [5.066, 1.428, 15.262], [1.234, 3.769, 15.988], [4.998, 3.829, 16.051], [-2.574, 6.172, 16.832], [1.207, 6.112, 16.699], [-0.637, 2.411, 16.812], [3.101, 2.42, 16.832], [-0.663, 4.765, 17.584], [3.087, 4.777, 17.603], [7.002, 0.672, 18.45], [3.133, 0.668, 18.453], [1.235, 3.244, 18.614], [4.984, 3.307, 18.542], [1.298, 5.691, 19.254], [-2.468, 5.689, 19.353], [1.352, 1.41, 20.229], [5.117, 1.448, 20.053], [-0.595, 4.302, 20.026], [3.167, 4.346, 20.092]]}, "structure_relaxed_in_r2scan": {"lattice_angstrom": [[7.553, 0.0, 0.0], [-3.777, 6.541, 0.0], [-2.284, 0.472, 33.791]], "species": ["Cu", "Cu", "Cu", "Cu", "Cu", "As", "Cu", "As", "Cu", "Cu", "As", "As", "C", "C", "C", "C", "C", "C", "C", "C", "C", "C", "C", "C", "C", "C", "C", "C", "C", "C", "C", "C", "C", "C", "C", "C", "C", "C", "C", "C", "C", "C", "C", "C", "C", "C", "C", "C", "C", "C", "C", "C", "C", "C", "C", "C", "C", "C", "C", "C", "C", "C", "C", "C", "C", "C", "C", "C", "C", "C", "C", "C", "C", "C", "C", "C", "C", "C", "C", "C", "C", "C", "C", "C", "C", "C", "C", "C", "C", "C", "C", "C", "C", "C", "C", "C", "C", "C", "C", "C", "C", "C", "C", "C", "C", "C", "C", "C", "C", "C", "C", "C", "C", "C", "C", "C", "C", "C", "C", "C", "C", "C", "C", "C", "C", "C", "C", "C", "C", "C", "C", "C", "C", "C", "C", "C", "C", "C", "C", "C", "C", "C", "C", "C", "C", "C", "C", "C", "C", "C", "C", "C", "C", "C", "C", "C", "C", "C", "C", "C", "C", "C", "C", "C", "C", "C", "C", "C", "C", "C", "C", "C", "C", "C", "As", "As", "As", "As", "Cu", "Cu", "Cu", "Cu", "Cu", "Cu", "Cu", "Cu", "As", "As", "As", "As", "Cu", "Cu", "Cu", "Cu", "Cu", "Cu", "Cu", "Cu", "As", "As", "As", "As", "Cu", "Cu", "Cu", "Cu", "Cu", "Cu", "Cu", "Cu", "As", "As", "As", "As"], "cartesian_positions_angstrom": [[-2.195, 6.119, -12.785], [1.938, 6.05, -12.77], [5.535, 1.962, -12.356], [1.303, 2.09, -12.177], [6.263, 0.608, -10.503], [2.715, 3.006, -10.514], [3.79, 5.06, -10.603], [1.176, 5.108, -10.539], [-1.246, 5.147, -10.558], [3.786, 0.805, -10.613], [1.185, 0.523, -10.447], [-1.362, 2.9, -10.154], [2.52, 2.907, -8.496], [3.791, 5.086, -8.477], [1.261, 5.091, -8.486], [3.793, 0.745, -8.498], [6.301, 0.717, -8.447], [-0.055, 2.905, -8.441], [1.261, 0.73, -8.445], [5.094, 2.906, -8.425], [-1.252, 5.086, -8.429], [1.246, 3.633, -8.037], [3.796, 3.638, -8.022], [2.53, 5.805, -8.014], [-0.009, 1.452, -7.98], [0.006, 5.828, -8.014], [2.529, 1.457, -8.015], [5.048, 1.45, -7.982], [-2.514, 5.81, -7.988], [-1.253, 3.656, -7.879], [1.257, 3.632, -6.442], [2.522, 5.811, -6.431], [3.784, 3.633, -6.433], [2.524, 1.457, -6.436], [0.002, 1.455, -6.415], [0.008, 5.822, -6.428], [5.04, 1.452, -6.416], [-2.515, 5.818, -6.417], [-1.254, 3.645, -6.372], [2.521, 4.359, -5.931], [3.782, 2.182, -5.924], [1.264, 2.182, -5.922], [3.777, 6.541, -5.914], [5.043, 0.001, -5.916], [-1.252, 6.546, -5.915], [-2.518, 4.367, -5.899], [-1.256, 2.18, -5.896], [0.009, 4.369, -5.904], [2.52, 4.361, -4.374], [1.262, 2.183, -4.372], [3.778, 2.182, -4.374], [7.554, 0.001, -4.367], [5.034, 4.366, -4.362], [5.04, -0.001, -4.368], [-1.254, 2.181, -4.36], [2.52, 0.003, -4.365], [0.007, 4.365, -4.364], [5.036, 2.909, -3.854], [3.777, 5.089, -3.854], [6.296, 0.728, -3.853], [0.006, 2.91, -3.853], [-1.255, 5.09, -3.854], [1.261, 0.731, -3.857], [2.52, 2.909, -3.858], [1.262, 5.087, -3.854], [3.781, 0.729, -3.857], [5.036, 2.907, -2.313], [3.777, 5.088, -2.313], [6.294, 0.727, -2.313], [0.0, 2.907, -2.313], [-1.259, 5.088, -2.313], [1.259, 0.727, -2.313], [2.518, 2.907, -2.313], [1.259, 5.088, -2.313], [3.777, 0.727, -2.313], [-1.259, 3.634, -1.799], [-2.518, 5.814, -1.799], [0.0, 1.454, -1.799], [1.259, 3.634, -1.799], [0.0, 5.814, -1.799], [2.518, 1.454, -1.799], [3.777, 3.634, -1.799], [2.518, 5.814, -1.799], [5.036, 1.454, -1.799], [-1.259, 3.634, -0.257], [-2.518, 5.814, -0.257], [0.0, 1.454, -0.257], [1.259, 3.634, -0.257], [0.0, 5.814, -0.257], [2.518, 1.454, -0.257], [3.777, 3.634, -0.257], [2.518, 5.814, -0.257], [5.036, 1.454, -0.257], [0.0, 4.361, 0.257], [-1.259, 6.541, 0.257], [1.259, 2.18, 0.257], [2.518, 4.361, 0.257], [1.259, 6.541, 0.257], [3.777, 2.18, 0.257], [5.036, 4.361, 0.257], [0.0, 0.0, 0.257], [-1.259, 2.18, 0.257], [0.0, 4.361, 1.799], [-1.259, 6.541, 1.799], [1.259, 2.18, 1.799], [2.518, 4.361, 1.799], [1.259, 6.541, 1.799], [3.777, 2.18, 1.799], [5.036, 4.361, 1.799], [0.0, 0.0, 1.799], [-1.259, 2.18, 1.799], [1.259, 5.088, 2.313], [3.777, 0.727, 2.313], [2.518, 2.907, 2.313], [3.777, 5.088, 2.313], [6.294, 0.727, 2.313], [5.036, 2.907, 2.313], [-1.259, 5.088, 2.313], [1.259, 0.727, 2.313], [0.0, 2.907, 2.313], [1.257, 5.089, 3.852], [3.778, 0.722, 3.852], [2.519, 2.906, 3.852], [3.779, 5.085, 3.863], [6.292, 0.724, 3.853], [5.036, 2.905, 3.86], [-1.259, 5.085, 3.861], [1.259, 0.722, 3.849], [-0.003, 2.907, 3.851], [1.258, 3.641, 4.352], [-0.006, 1.448, 4.351], [2.524, 1.446, 4.352], [2.515, 5.814, 4.375], [-1.259, 3.632, 4.374], [0.001, 5.814, 4.374], [3.777, 3.63, 4.375], [5.034, 1.448, 4.373], [-2.516, 5.815, 4.374], [1.259, 3.644, 5.88], [2.53, 1.444, 5.88], [-0.008, 1.447, 5.881], [3.778, 3.632, 5.929], [2.514, 5.813, 5.935], [5.034, 1.442, 5.931], [-2.515, 5.812, 5.927], [0.004, 5.812, 5.931], [-1.258, 3.63, 5.925], [1.262, 2.179, 6.319], [-1.254, 6.541, 6.429], [6.295, 2.174, 6.427], [0.002, 4.356, 6.426], [3.777, 2.174, 6.429], [2.515, 4.357, 6.433], [3.777, 6.542, 6.432], [1.256, 6.536, 6.455], [5.037, 4.359, 6.442], [1.261, 2.176, 7.782], [2.5, 4.351, 8.018], [7.55, 0.018, 8.018], [0.021, 4.359, 8.011], [-1.242, 2.165, 8.017], [2.526, 0.016, 8.013], [3.76, 2.169, 8.014], [5.038, 4.362, 8.018], [1.26, 6.542, 8.077], [2.462, 2.874, 8.402], [0.055, 2.88, 8.388], [1.262, 0.781, 8.4], [5.036, 2.903, 8.469], [3.774, 5.088, 8.483], [-1.252, 5.089, 8.486], [1.261, 5.082, 8.518], [3.77, 0.733, 8.512], [6.3, 0.731, 8.527], [1.279, 2.157, 10.03], [5.021, 2.733, 10.476], [3.592, 5.213, 10.481], [-1.039, 5.209, 10.478], [1.268, 4.934, 10.637], [3.634, 0.818, 10.678], [6.374, 0.795, 10.653], [3.073, 3.308, 11.795], [-0.62, 3.326, 11.824], [-2.474, 6.222, 12.042], [4.997, 1.974, 12.846], [1.239, 2.03, 12.784], [5.015, 4.344, 13.66], [1.231, 4.453, 13.274], [6.88, 0.618, 13.311], [3.13, 0.637, 13.452], [-0.59, 2.936, 14.34], [3.056, 2.968, 14.36], [3.081, 5.425, 15.054], [-0.559, 5.373, 15.068], [1.252, 1.372, 15.202], [5.034, 1.492, 15.3], [1.274, 3.776, 16.037], [5.032, 3.915, 16.034], [-2.519, 6.255, 16.891], [1.264, 6.143, 16.693], [-0.625, 2.428, 16.823], [3.146, 2.452, 16.906], [-0.609, 4.828, 17.591], [3.122, 4.818, 17.621], [7.064, 0.713, 18.495], [3.005, 0.739, 18.579], [1.27, 3.218, 18.694], [5.04, 3.403, 18.515], [1.306, 5.733, 19.181], [-2.471, 5.728, 19.49], [1.293, 1.434, 20.429], [5.078, 1.504, 20.012], [-0.577, 4.329, 20.044], [3.167, 4.408, 20.142]]}}], "run_times": ["structure search with the learned potential PET-MAD, 2 runs (214 atoms): 1,301 to 1,322 s each on 16 vCPUs (AMD EPYC).", "r²SCAN relaxation in our DFT code, 2 runs (214 atoms): 441 to 477 s each on 16 vCPUs (Intel Xeon).", "r²SCAN single point in our DFT code (214 atoms): 1,211 s on 16 vCPUs (Intel Xeon).", "r²SCAN single point in our DFT code (214 atoms): 175 s on 16 vCPUs (AMD EPYC)."]}